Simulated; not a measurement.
{"formula": "VWRu2", "space_group": "P4/mmm", "property": "orbital make-up of the electronic states", "method": {"name": "r²SCAN, with Löwdin's projections of the states", "program": "our DFT code", "known_error": "In our tests on 61 crystals, our DFT code and VASP agreed within 0.05 eV on a centre and 1 point on a share nine times in ten, but another choice of orbitals often changes a share by 10 to 60% of itself, and typically moves a centre by 0.1 eV, or by 0.3 for an early metal's d and 0.7 for a metal's p."}, "notes": ["Our DFT code projects the states on free atoms' orbitals, made orthogonal by Löwdin's method, and our own script averages over energy, so counts and shares are approximate.", "A shell's centre is the mean energy of the middle 80% of its filled states, over all its element's atoms, and its marks are the means around their 10% and 90% points. Its count includes its share of the bonds, so a formally empty shell has one too.", "Energies are from the Fermi level, and states are counted down to −12 eV, or −17 for V 3d and W 5d. A shell may have gaps between its marks, so its centre is a mean and needn't be a level. Weight in a distant band can pull a mark far out, and the centre too.", "Densities of states are of both spins, and are converged to about 5%, except beside narrow peaks and in dips. Those at the Fermi level are averaged over about 0.1 eV, so beside a steep edge they take in its tail.", "The rest of the states lies in shells that aren't named, such as most elements' outer s, or in no orbital, as between the atoms. Most metals' empty p shells aren't projected on, so their neighbours' counts and shares take in part of that weight.", "These states are calculated without spin–orbit coupling, which would split W 5d."], "values": {"filled_shells": {"V 3d": {"electrons_per_atom": 3.8, "centre_eV": -3.11, "lower_mark_eV": -5.2, "upper_mark_eV": -0.9}, "W 5d": {"electrons_per_atom": 4.8, "centre_eV": -2.92, "lower_mark_eV": -5.3, "upper_mark_eV": -0.7}, "Ru 4d": {"electrons_per_atom": 7.3, "centre_eV": -3.31, "lower_mark_eV": -5.3, "upper_mark_eV": -1.1}}, "states_at_the_fermi_level_per_eV_per_atom": 0.58, "mean_states_per_eV_per_atom_in_ranges_from_the_fermi_level": {"−1.5 to 0 eV": 0.77, "−0.3 to 0 eV": 0.56, "0 to 0.3 eV": 0.82, "0 to 1.5 eV": 1.29}, "shares_at_the_fermi_level_percent": {"Ru 4d": 39, "V 3d": 33, "W 5d": 19, "the rest": 9}, "states_at_the_fermi_level_per_eV_per_atom_of_its_element": {"V 3d": 0.76, "W 5d": 0.45, "Ru 4d": 0.45}}, "structure": {"cell": {"a": 2.871, "c": 6.827}, "sites": [["V", "1a", 0, 0, 0], ["W", "1b", 0, 0, 0.5], ["Ru", "2h", 0.5, 0.5, 0.2187]], "relaxed_in": "r²SCAN", "starting_structure": "a calculated one from the Alexandria database"}, "ground_state": {"method": "r²SCAN", "program": "our DFT code", "energy_above_hull_meV_per_atom": 88, "magnetic_order": "none"}, "notes_on_the_results": {"notes": ["Within 1.5 eV of the Fermi level the density of states, per eV and atom and averaged over about 0.1 eV, is highest (1.78) at +1.25 eV. Within 1.5 eV of the Fermi level it is lowest (0.51) at −0.05 eV."]}, "run_times": {"this_property": ["Our DFT code, r²SCAN single point with density of states (4 atoms, 720 k-points, 5,290-point k-mesh for the density of states): 33 s on 4 vCPUs (Intel Xeon)."]}}